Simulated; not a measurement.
{"formula": "SrCa3Hf4O12", "space_group": "Pm", "property": "large polarons", "method": {"name": "r²SCAN, by Fröhlich's model and Feynman's solution of it, from the band masses, the Born charges and the vibrations at Γ", "program": "dft", "known_error": "In our tests on six simple semiconductors and halides, the electrons' coupling lay within 20% of the value that follows from measurements in five (listed by Devreese, arXiv:cond-mat/0004497) and was half of it in CuCl (whose measured phonon we took from memory), and holes, edges of d or f bands and compounds of Pb, Bi or Po weren't tested."}, "notes": ["Spin–orbit coupling is left out. Where an edge is made of the levels of Hf, other than s levels, it can change that carrier's mass severalfold, and the other values change with the mass.", "Masses are in electron masses, at the polar phonons' energy from each band edge, and α is the Fröhlich coupling. The model leaves out short-range forces, which can trap a carrier whatever its α.", "The remaining notes are on the crystal's structure and ground state.", "The gap in r²SCAN is typically 20 to 30% too narrow, by our tests."], "values": {"electron_frohlich_coupling": 2.78, "electron_polaron_binding_meV": 207, "electron_polaron_mass_m_e": 1.7, "hole_frohlich_coupling": null, "hole_polaron_binding_meV": null, "hole_polaron_mass_m_e": null, "mean_longitudinal_polar_phonon_meV": 71}, "structure": {"cell": {"a": 5.61, "b": 8.022, "c": 5.752, "beta": 89.91}, "sites": [["Sr", "1a", -0.0015, 0, -0.0039], ["Ca", "1a", 0.4754, 0, 0.5063], ["Ca", "1b", 0.4986, 0.5, 0.415], ["Ca", "1b", 0.9782, 0.5, 0.9064], ["Hf", "2c", 0.4884, 0.2531, 0.9591], ["Hf", "2c", 0.9896, 0.2522, 0.4565], ["O", "1a", 0.5664, 0, 0.9201], ["O", "1a", 0.8894, 0, 0.4405], ["O", "1b", 0.0891, 0.5, 0.4894], ["O", "1b", 0.3858, 0.5, 1.0015], ["O", "2c", 0.1965, 0.2093, 0.7491], ["O", "2c", 0.2914, 0.1982, 0.2582], ["O", "2c", 0.6947, 0.3063, 0.6648], ["O", "2c", 0.7904, 0.3024, 0.1591]], "relaxed_in": "r²SCAN", "starting_structure": "a calculated one from the Materials Project"}, "ground_state": {"method": "r²SCAN", "program": "dft", "energy_above_hull_meV_per_atom": 8, "magnetic_order": "none"}, "notes_on_the_results": {"notes": ["ε∞ is 4.09 and ε₀ is 29.6, and 1/ε∞ − 1/ε₀, as a mean over directions, is 0.210. The longitudinal polar modes that screen most lie between 51 and 89 meV.", "Electrons, at Γ: the conductivity mass is 0.89, and α uses ⟨√m⟩² = 0.89. Summed over the polar modes, α is 2.78, and with a mean phonon of 71 meV the length √(ħ/2mω) is 7.8 Å. The polaron is bound by 207 meV, and its mass is 1.7. By direction and band, the masses run from about 0.67 to 2.2 or more, so one mass stands for them only roughly.", "Holes, at Γ: the conductivity mass is 2.8, and α uses ⟨√m⟩² = 2.1, over 2 bands. Summed over the polar modes, α is 4.24, and with a mean phonon of 72 meV the length √(ħ/2mω) is 5.1 Å. The polaron is bound by 323 meV, and its mass is 9.1. With the band's anisotropy, the coupling adds to the polaron's mass, to first order, as α = 4.87 would in a round band. The bands' mixing, which is left out, would make the polaron heavier. By direction and band, the masses run from about 0.51 to 7.8 or more, so one mass stands for them only roughly. So heavy a carrier, with so short a length, may really be a small polaron, which this model doesn't describe. Many carriers would lie further from the edge than the band was followed, so the conductivity mass and the polaron's mass are rough. The band is no ellipsoid, and by a rough estimate its warping could change the polaron's mass by over a fifth. None of these numbers for the holes counts as a value, since in some directions their band turns back short of the energy at which its mass is fitted, so that the fitted masses jump from one direction to the next.", "Each band within 0.12 eV of an edge is calculated out to 0.4 Å⁻¹ from it, and interpolated smoothly between the calculated directions. The conductivity mass is from the carriers' mean squared speed in those bands, by Boltzmann's weights. Their kT is set to two fifths of the phonons' energy, so that a parabolic band's current would be carried at that energy.", "For the coupling and the range of masses, a band is taken as a parabola in each direction, which understates α and the polaron's mass where it flattens further out. Where it doesn't reach the phonons' energy, the parabola is fitted where it comes nearest to that, and is rough. In the coupling, a split-off band counts by its Boltzmann factor at 300 K, or is left out if it's over 0.04 eV away and flat in some direction. A polaron's mass is the conductivity mass times the factor that Feynman's whole solution gives for the ellipsoid that best fits its band."]}, "run_times": {"this_property": ["r²SCAN DFPT Γ-point phonons, permittivity and Born charges with their ground state (20 atoms, 36 k-points, further k-points of its own for the field's response): 93 s on 16 vCPUs (AMD EPYC).", "r²SCAN single point with band energies (20 atoms, 36 k-points, bands at 105 k-points): 41 s on 16 vCPUs (Intel Xeon).", "r²SCAN single point with band energies, 3 runs (20 atoms, 36 k-points): from 46 s (bands at 9 k-points) to 59 s (bands at 15 k-points) on 4 vCPUs (Intel Xeon), summing to 2.6 min.", "Together these used 46 vCPU-minutes."]}}